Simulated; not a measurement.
{"formula": "Ca2Pt4Ga3Al", "space_group": "P-4m2", "property": "surface energy and work function", "of": {"face": "(0 0 1)", "terminations": ["Ga, with 2 Pt at 1.46 Å beneath it as cut", "Ca, with Pt at 1.27 Å beneath it as cut"]}, "method": {"name": "r²SCAN on a slab", "program": "dft", "known_error": "In our r²SCAN tests, work functions were 0.2 eV too low on average and up to 0.7 (37 faces of 16 crystals), and five elements' mean surface energies within 21% of measurement; compounds' are untested."}, "notes": ["The surface stress is rough: in our test on one face of a metal, it went from 0.8 to 1.9 N/m with the mesh and the thickness.", "The cut breaks 23.5 Ca–Ga (3.17 Å), 23.5 Ca–Pt (3.39 Å) and 5.9 Pt–Ga (2.50 Å) bonds per nm², for the two new faces together.", "The slab's two sides differ, so its energy and stress are their means, and any pair of numbers is in the order of the terminations.", "The slab is bare and stoichiometric. A learned potential (PET-OMat) chose its cut and starting positions, from which r²SCAN relaxed it, with its middle held. A reconstruction may have been missed, and no other thickness was tried.", "The values leave out spin–orbit coupling."], "values": {"mean_surface_energy_J_per_m2": 1.16, "work_function_eV": [4.66, 2.34], "mean_tensile_surface_stress_averaged_over_directions_N_per_m": 0.3, "outer_atoms_move_out_from_slab_middle_A": [{"Ga": -0.06}, {"Ca": -0.28}]}, "structure": {"cell": {"a": 4.124, "c": 10.874}, "sites": [["Ca", "2g", 0, 0.5, 0.248], ["Pt", "1a", 0, 0, 0], ["Pt", "1b", 0.5, 0.5, 0], ["Pt", "2g", 0, 0.5, 0.6354], ["Ga", "1c", 0.5, 0.5, 0.5], ["Ga", "2g", 0, 0.5, 0.8658], ["Al", "1d", 0, 0, 0.5]], "relaxed_in": "r²SCAN", "starting_structure": "a calculated one from the Alexandria database", "slab": {"atoms": 10, "thickness_A": 10.9, "surface_cell": {"a": 4.12, "b": 4.12, "gamma": 90.0}}}, "ground_state": {"method": "r²SCAN", "program": "dft", "energy_above_hull_meV_per_atom": 0, "magnetic_order": "none"}, "run_times": {"this_property": ["The learned potential PET-OMat, first guess at the structure, which DFT may not use (10 atoms): 13 s on 4 vCPUs (AMD EPYC).", "The learned potential PET-OMat, screening and relaxations of candidate slabs, 4 runs (at most 112 atoms): from 24 s (1 face) to 4.7 min (13 faces) on 16 vCPUs, summing to 6.3 min.", "r²SCAN relaxation in a fixed cell, 4 runs (cell with vacuum): from 10 s (10 atoms, 81 k-points, 4 steps) to 2.1 min (30 atoms, 36 k-points, 6 steps) on 16 vCPUs, summing to 5.2 min.", "r²SCAN single point (10 atoms, 196 k-points, cell with vacuum): 2.1 min on 4 vCPUs (Intel Xeon).", "r²SCAN single point, 6 runs: from 36 s (10 atoms, 1,176 k-points) to 3.0 min (30 atoms, 70 k-points, cell with vacuum) on 16 vCPUs (Intel Xeon), summing to 8.9 min.", "Together these used 5.6 vCPU-hours.", "These runs were for 4 cuts of its faces together."]}}